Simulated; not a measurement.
{"material": "amorphous Al₀.₉Mg₀.₁O₁.₄₅ on InP", "family": "amorphous insulators on silicon, germanium and other cubic channels", "design": {"channel": "InP", "host": "Al", "guest": "Mg", "share": 0.1, "nitrogen": 0}, "what": "one periodic stack of amorphous Al₀.₉Mg₀.₁O₁.₄₅ and InP(001), with two interfaces", "formula": "Al64In48Mg7O115P40", "method": "A stack is periodic, with two abrupt interfaces on InP(001), and has no native oxide, interlayer, hydrogen or fixed charge. Both of the channel's faces end in In. The insulator has just enough extra anions to take the electrons of the faces' cut bonds. The insulator was melted and quenched between the faces by the learned potential PET-MAD, with every mass set to 25 u, under restraints that keep the channel whole, its back bonds free of anions, the anions apart and the film unpolarised. Then r²SCAN relaxed it for up to about eight steps at one k-point, with the channel's inner planes held, and lined up the two sides by the potentials at their atoms. The insulator's edges are medians over 6 cells of the glass alone, which PET-MAD quenched and r²SCAN relaxed. They are from PBE0 with 1/ε∞ of exact exchange, in one snapshot of PET-MAD's zero-point and 300 K vibrations. The channel's edges are HSE06's at r²SCAN's lattice, with the valence edge raised as spin–orbit coupling raises r²SCAN's. The code is our DFT code, but for the channel's lattice and spin–orbit shift and the glass's ε∞, which are VASP's.", "check_against_measurements": {"summary": "This method failed its check, against internal photoemission from one group on 12 channels and photoemission from seven groups on silicon. Between channels, a change in the insulator's conduction edge over the channel's valence edge was 0.68 eV off (root mean square), where 0.5 was allowed and predicting no change gives 0.70. A change of insulator was 0.69 eV off for electrons, against 0.64, and 0.87 for holes, against 0.92. Without silica, both were about twice as far off as predicting no change. Against internal photoemission, the conduction edges of insulators other than silica lay 0.5 eV too low on silicon, on average, and 0.5 eV too high on germanium. Barriers for holes were 0.7 eV too high on average, and Al₂O₃'s and HfO₂'s on silicon 0.9 to 2.3 eV too high. Nine of the alloy channels weren't compared, SiGe among them. The channel's gap, which the barrier for electrons subtracts, is unchecked, as are the density, the permittivity and the bonds.", "properties": {}}, "caveats": ["The potential feels no long-range field, and it sets where the ions near the interface end up, and so the interface's dipole. Melting eight pairs again in r²SCAN moved their mean barriers by up to 0.7 eV, and the standard errors leave that out.", "A stack has a gap if r²SCAN gives it over 0.3 eV at its one k-point. The others are averaged in, and the mean is unsound if they are the majority.", "By our own rule, a cell is partly crystallised if its cations' strongest Bragg peak is over half a perfect crystal's. Glassy ones have 0.15 to 0.4 of it, and some lie between.", "The hybrid's gaps of these glasses can miss those of real films by about 2 eV either way. Silica's is 9.9 eV against a measured 8.9 (Afanas'ev and Stesmans, 2000)."], "against_photoemission": "This very pair wasn't compared. In the check's Al₂O₃ on InP, the insulator's conduction edge over the channel's valence edge is within 0.1 eV of one group's measured value, and the barrier for holes is 1.08 eV above what follows from that group's gap of the insulator. This design may miss by another amount.", "this_stack": {"electron_barrier_ev": 2.67, "hole_barrier_ev": 3.084, "r2scan_gap_at_one_k_point_ev": 1.687}, "mean_of_all_stacks": {"electron_barrier_ev": 2.749, "hole_barrier_ev": 3.005, "percent_with_a_gap": 90.0}, "partly_crystallised": false, "strongest_bragg_peak_of_the_cations": 0.195, "mean_atom_of_the_channel_faces": {"bonds_to_insulator_anions": 2.375, "bonds_to_insulator_cations": 0.438, "bonds_along_the_face": 0.0, "share_with_under_four_bonds": 0.0}, "largest_force_left_ev_angstrom": 0.07, "quench_ps": 14.7, "structure_from_learned_potential": {"lattice_angstrom": [[11.81, 0.0, 0.0], [0.0, 11.81, 0.0], [0.0, 0.0, 32.608]], "sites_fractional": [["In", 0.9768, 0.9865, 0.4438], ["In", 0.2422, 0.2634, 0.4572], ["In", 0.022, 0.5434, 0.4701], ["In", 0.2756, 0.7535, 0.4543], ["In", 0.5058, 0.9903, 0.4386], ["In", 0.6963, 0.3474, 0.4701], ["In", 0.5004, 0.558, 0.4523], ["In", 0.7541, 0.7488, 0.4495], ["P", 0.1114, 0.3806, 0.4115], ["P", 0.3728, 0.137, 0.4104], ["P", 0.1315, 0.8733, 0.4103], ["P", 0.3718, 0.6361, 0.3995], ["P", 0.615, 0.4058, 0.4043], ["P", 0.8614, 0.1434, 0.413], ["P", 0.6397, 0.8713, 0.4008], ["P", 0.8909, 0.6231, 0.4116], ["In", 0.9976, 0.249, 0.3649], ["In", 0.2501, 0.0035, 0.3636], ["In", 0.0062, 0.7521, 0.3629], ["In", 0.2425, 0.4917, 0.3633], ["In", 0.5027, 0.2552, 0.3629], ["In", 0.7632, 0.0135, 0.3618], ["In", 0.5042, 0.7542, 0.3583], ["In", 0.7619, 0.5072, 0.3621], ["P", 0.125, 0.125, 0.3169], ["P", 0.375, 0.375, 0.3169], ["P", 0.125, 0.625, 0.3169], ["P", 0.375, 0.875, 0.3169], ["P", 0.625, 0.125, 0.3169], ["P", 0.875, 0.375, 0.3169], ["P", 0.625, 0.625, 0.3169], ["P", 0.875, 0.875, 0.3169], ["In", 0.0, 0.0, 0.2716], ["In", 0.25, 0.25, 0.2716], ["In", 0.0, 0.5, 0.2716], ["In", 0.25, 0.75, 0.2716], ["In", 0.5, 0.0, 0.2716], ["In", 0.75, 0.25, 0.2716], ["In", 0.5, 0.5, 0.2716], ["In", 0.75, 0.75, 0.2716], ["P", 0.125, 0.375, 0.2264], ["P", 0.375, 0.125, 0.2264], ["P", 0.125, 0.875, 0.2264], ["P", 0.375, 0.625, 0.2264], ["P", 0.625, 0.375, 0.2264], ["P", 0.875, 0.125, 0.2264], ["P", 0.625, 0.875, 0.2264], ["P", 0.875, 0.625, 0.2264], ["In", 0.0, 0.25, 0.1811], ["In", 0.25, 0.0, 0.1811], ["In", 0.0, 0.75, 0.1811], ["In", 0.25, 0.5, 0.1811], ["In", 0.5, 0.25, 0.1811], ["In", 0.75, 0.0, 0.1811], ["In", 0.5, 0.75, 0.1811], ["In", 0.75, 0.5, 0.1811], ["P", 0.125, 0.125, 0.1358], ["P", 0.375, 0.375, 0.1358], ["P", 0.125, 0.625, 0.1358], ["P", 0.375, 0.875, 0.1358], ["P", 0.625, 0.125, 0.1358], ["P", 0.875, 0.375, 0.1358], ["P", 0.625, 0.625, 0.1358], ["P", 0.875, 0.875, 0.1358], ["In", 0.9941, 0.0062, 0.0894], ["In", 0.245, 0.2558, 0.0914], ["In", 0.9979, 0.5049, 0.0902], ["In", 0.2468, 0.7516, 0.0942], ["In", 0.5076, 0.9971, 0.0919], ["In", 0.7469, 0.2508, 0.0895], ["In", 0.5024, 0.4948, 0.0916], ["In", 0.7533, 0.7526, 0.0906], ["P", 0.124, 0.3804, 0.0446], ["P", 0.3892, 0.1394, 0.0513], ["P", 0.1284, 0.877, 0.0484], ["P", 0.3743, 0.6267, 0.0533], ["P", 0.6234, 0.3765, 0.0424], ["P", 0.8672, 0.1265, 0.0413], ["P", 0.6356, 0.8805, 0.0456], ["P", 0.8812, 0.6372, 0.0431], ["In", 0.962, 0.2904, 0.0043], ["In", 0.2865, 0.9864, 0.0162], ["In", 0.0362, 0.736, 0.999], ["In", 0.2574, 0.5104, 0.0045], ["In", 0.5196, 0.2296, 0.9974], ["In", 0.7451, 0.9999, 0.9917], ["In", 0.4952, 0.7531, 0.0099], ["In", 0.7337, 0.528, 0.0017], ["O", 0.6273, 0.1127, 0.9641], ["O", 0.5667, 0.3141, 0.6688], ["O", 0.1323, 0.2483, 0.7387], ["O", 0.145, 0.8468, 0.7197], ["O", 0.5735, 0.5215, 0.7219], ["Al", 0.8759, 0.9401, 0.5229], ["O", 0.3785, 0.2548, 0.5458], ["O", 0.246, 0.0775, 0.8884], ["O", 0.9178, 0.8347, 0.8702], ["O", 0.0645, 0.037, 0.75], ["Al", 0.0781, 0.5028, 0.7058], ["O", 0.5585, 0.7541, 0.6934], ["O", 0.0218, 0.3554, 0.8012], ["Al", 0.8478, 0.3389, 0.6367], ["Al", 0.7271, 0.1806, 0.7444], ["Al", 0.4358, 0.3821, 0.5236], ["Al", 0.5972, 0.0684, 0.8268], ["O", 0.2588, 0.9862, 0.5219], ["Al", 0.4402, 0.1569, 0.5814], ["Al", 0.9839, 0.9015, 0.8267], ["O", 0.7107, 0.3858, 0.8984], ["O", 0.5365, 0.3918, 0.5745], ["Al", 0.8501, 0.5329, 0.7129], ["Al", 0.4236, 0.8549, 0.9351], ["O", 0.2891, 0.7264, 0.7778], ["Al", 0.0033, 0.1146, 0.6302], ["Al", 0.0225, 0.6911, 0.6518], ["O", 0.8415, 0.3955, 0.9775], ["Al", 0.0476, 0.9458, 0.7035], ["Al", 0.296, 0.7015, 0.6373], ["Al", 0.5844, 0.8366, 0.8738], ["O", 0.3669, 0.2261, 0.6218], ["Al", 0.2455, 0.5494, 0.8604], ["O", 0.009, 0.9964, 0.509], ["O", 0.6749, 0.3196, 0.748], ["O", 0.8304, 0.1719, 0.9034], ["Al", 0.7366, 0.8854, 0.7922], ["O", 0.3978, 0.8773, 0.4681], ["Al", 0.1828, 0.1125, 0.767], ["O", 0.0246, 0.8442, 0.6527], ["O", 0.4514, 0.056, 0.8191], ["O", 0.1448, 0.4316, 0.6639], ["Mg", 0.9287, 0.4385, 0.8396], ["O", 0.3434, 0.3611, 0.6999], ["Al", 0.4153, 0.6838, 0.547], ["O", 0.6212, 0.1575, 0.8713], ["Al", 0.3596, 0.39, 0.9176], ["Al", 0.7943, 0.0139, 0.6742], ["O", 0.0659, 0.0123, 0.8371], ["O", 0.1603, 0.6671, 0.8749], ["O", 0.1267, 0.4313, 0.5091], ["O", 0.3711, 0.6448, 0.5966], ["Al", 0.6545, 0.3041, 0.5627], ["Al", 0.9945, 0.2986, 0.7529], ["O", 0.3815, 0.709, 0.9537], ["O", 0.5255, 0.7202, 0.7783], ["O", 0.2389, 0.3037, 0.9285], ["Al", 0.0663, 0.6652, 0.8333], ["Al", 0.2836, 0.1614, 0.9326], ["Al", 0.2778, 0.2969, 0.7414], ["Mg", 0.6579, 0.6183, 0.7803], ["O", 0.7027, 0.731, 0.8794], ["Al", 0.1421, 0.123, 0.8531], ["O", 0.7865, 0.5129, 0.7624], ["Al", 0.5335, 0.8256, 0.7403], ["O", 0.1601, 0.6492, 0.6426], ["O", 0.0151, 0.1341, 0.5759], ["Al", 0.2949, 0.9209, 0.5769], ["O", 0.3561, 0.5745, 0.823], ["O", 0.7491, 0.8779, 0.6575], ["O", 0.7677, 0.6504, 0.6907], ["O", 0.779, 0.5835, 0.9389], ["Al", 0.3889, 0.0336, 0.7712], ["Al", 0.8315, 0.4455, 0.9263], ["O", 0.9091, 0.6865, 0.6164], ["O", 0.47, 0.3637, 0.8847], ["Al", 0.8265, 0.7176, 0.851], ["O", 0.0749, 0.8294, 0.9425], ["O", 0.6608, 0.2278, 0.5122], ["O", 0.372, 0.6293, 0.499], ["Al", 0.1652, 0.9613, 0.9268], ["O", 0.4526, 0.9411, 0.7398], ["Al", 0.0905, 0.306, 0.5347], ["O", 0.9414, 0.3027, 0.533], ["O", 0.1491, 0.9659, 0.5842], ["Al", 0.4052, 0.9486, 0.5166], ["O", 0.4188, 0.9069, 0.9865], ["Al", 0.4095, 0.7117, 0.8117], ["O", 0.0561, 0.2221, 0.876], ["Al", 0.4795, 0.526, 0.5989], ["O", 0.5881, 0.6247, 0.9782], ["O", 0.5677, 0.7996, 0.9278], ["Al", 0.4282, 0.3164, 0.6581], ["Al", 0.7444, 0.2534, 0.8732], ["O", 0.756, 0.6011, 0.5697], ["Al", 0.6554, 0.5537, 0.5297], ["O", 0.1784, 0.4106, 0.8649], ["O", 0.5392, 0.6096, 0.5563], ["O", 0.1389, 0.5576, 0.808], ["O", 0.1958, 0.1996, 0.8127], ["Mg", 0.3622, 0.9607, 0.8602], ["O", 0.9757, 0.256, 0.6472], ["Al", 0.9199, 0.0488, 0.7575], ["O", 0.3419, 0.4007, 0.4777], ["O", 0.4077, 0.0175, 0.5748], ["O", 0.3303, 0.4637, 0.5516], ["O", 0.2821, 0.873, 0.9125], ["Mg", 0.8775, 0.8652, 0.6188], ["Al", 0.2848, 0.4919, 0.6774], ["O", 0.9424, 0.5945, 0.5258], ["O", 0.8838, 0.1926, 0.7543], ["O", 0.7845, 0.2704, 0.5927], ["Al", 0.4443, 0.579, 0.9405], ["O", 0.5544, 0.5715, 0.9036], ["O", 0.1729, 0.6254, 0.479], ["Al", 0.5474, 0.1079, 0.9172], ["Al", 0.7077, 0.784, 0.695], ["O", 0.0318, 0.2517, 0.9493], ["Al", 0.0637, 0.3697, 0.6259], ["Al", 0.7182, 0.4031, 0.791], ["Al", 0.1921, 0.8384, 0.7696], ["Al", 0.6435, 0.0923, 0.5322], ["O", 0.5507, 0.4457, 0.4975], ["O", 0.8784, 0.0369, 0.6302], ["O", 0.655, 0.6353, 0.4824], ["Al", 0.969, 0.1581, 0.9135], ["O", 0.7701, 0.7433, 0.8026], ["O", 0.4301, 0.1846, 0.9406], ["O", 0.9803, 0.6096, 0.6949], ["O", 0.8992, 0.9721, 0.7114], ["O", 0.3674, 0.4374, 0.6293], ["Al", 0.6388, 0.3991, 0.702], ["O", 0.3238, 0.1541, 0.748], ["O", 0.1535, 0.1902, 0.5099], ["Al", 0.5838, 0.4512, 0.8732], ["O", 0.6502, 0.9271, 0.8358], ["O", 0.1022, 0.0402, 0.6623], ["Al", 0.1458, 0.917, 0.6345], ["O", 0.7764, 0.4276, 0.674], ["O", 0.0718, 0.7959, 0.8046], ["O", 0.0217, 0.0189, 0.9183], ["O", 0.3699, 0.6207, 0.677], ["O", 0.2104, 0.5399, 0.7251], ["O", 0.6802, 0.0955, 0.7842], ["Al", 0.6544, 0.6675, 0.9268], ["O", 0.9377, 0.4398, 0.6109], ["O", 0.5436, 0.012, 0.5049], ["Mg", 0.8836, 0.4538, 0.5525], ["O", 0.1506, 0.622, 0.975], ["Al", 0.2598, 0.5611, 0.7769], ["O", 0.7937, 0.324, 0.8276], ["O", 0.8697, 0.8333, 0.559], ["Al", 0.0925, 0.3425, 0.9064], ["Mg", 0.7456, 0.594, 0.6313], ["O", 0.9287, 0.6115, 0.8443], ["O", 0.7357, 0.42, 0.5295], ["O", 0.2733, 0.3978, 0.7812], ["Mg", 0.217, 0.7115, 0.9282], ["O", 0.2785, 0.8503, 0.6279], ["O", 0.5886, 0.1612, 0.5769], ["O", 0.8371, 0.8911, 0.9568], ["O", 0.627, 0.4865, 0.8219], ["O", 0.322, 0.5359, 0.9073], ["O", 0.872, 0.954, 0.7953], ["O", 0.9601, 0.4227, 0.8998], ["O", 0.5788, 0.5642, 0.6379], ["O", 0.3831, 0.8253, 0.5482], ["O", 0.965, 0.4176, 0.7223], ["Al", 0.5202, 0.6125, 0.6842], ["Al", 0.1278, 0.0521, 0.536], ["Al", 0.8789, 0.6837, 0.5623], ["O", 0.4456, 0.805, 0.8518], ["O", 0.4892, 0.9769, 0.9017], ["Al", 0.2584, 0.5141, 0.5036], ["Al", 0.8797, 0.1847, 0.5586], ["O", 0.7945, 0.0632, 0.5397], ["O", 0.2538, 0.9737, 0.7866], ["O", 0.8402, 0.8872, 0.4746], ["O", 0.4017, 0.4477, 0.9684], ["Al", 0.1646, 0.3513, 0.8151], ["O", 0.7258, 0.1253, 0.6959], ["Al", 0.9445, 0.8888, 0.9216], ["O", 0.1552, 0.3285, 0.5859], ["O", 0.6839, 0.8624, 0.7418], ["O", 0.2163, 0.0607, 0.9645], ["Al", 0.3078, 0.3444, 0.5869]]}, "structure_after_r2scan": {"lattice_angstrom": [[11.81, 0.0, 0.0], [0.0, 11.81, 0.0], [0.0, 0.0, 32.608]], "sites_fractional": [["In", 0.9707, 0.9836, 0.4434], ["In", 0.236, 0.2583, 0.4571], ["In", 0.0155, 0.5362, 0.4691], ["In", 0.2685, 0.7494, 0.4551], ["In", 0.5013, 0.9858, 0.4385], ["In", 0.6881, 0.3442, 0.4699], ["In", 0.4942, 0.5535, 0.4513], ["In", 0.7475, 0.7444, 0.4487], ["P", 0.107, 0.3778, 0.4111], ["P", 0.3711, 0.1355, 0.4104], ["P", 0.1281, 0.8729, 0.4106], ["P", 0.366, 0.6351, 0.3993], ["P", 0.6141, 0.4034, 0.4035], ["P", 0.8581, 0.1419, 0.4127], ["P", 0.6358, 0.8692, 0.4001], ["P", 0.8876, 0.6218, 0.4112], ["In", 0.9948, 0.2461, 0.3644], ["In", 0.2491, 0.0017, 0.3637], ["In", 0.0046, 0.7511, 0.3631], ["In", 0.24, 0.4888, 0.3634], ["In", 0.5014, 0.2531, 0.3629], ["In", 0.7612, 0.0116, 0.3617], ["In", 0.5006, 0.7508, 0.3583], ["In", 0.7611, 0.5062, 0.362], ["P", 0.125, 0.125, 0.3169], ["P", 0.375, 0.375, 0.3169], ["P", 0.125, 0.625, 0.3169], ["P", 0.375, 0.875, 0.3169], ["P", 0.625, 0.125, 0.3169], ["P", 0.875, 0.375, 0.3169], ["P", 0.625, 0.625, 0.3169], ["P", 0.875, 0.875, 0.3169], ["In", 0.0, 0.0, 0.2716], ["In", 0.25, 0.25, 0.2716], ["In", 0.0, 0.5, 0.2716], ["In", 0.25, 0.75, 0.2716], ["In", 0.5, 0.0, 0.2716], ["In", 0.75, 0.25, 0.2716], ["In", 0.5, 0.5, 0.2716], ["In", 0.75, 0.75, 0.2716], ["P", 0.125, 0.375, 0.2264], ["P", 0.375, 0.125, 0.2264], ["P", 0.125, 0.875, 0.2264], ["P", 0.375, 0.625, 0.2264], ["P", 0.625, 0.375, 0.2264], ["P", 0.875, 0.125, 0.2264], ["P", 0.625, 0.875, 0.2264], ["P", 0.875, 0.625, 0.2264], ["In", 0.0, 0.25, 0.1811], ["In", 0.25, 0.0, 0.1811], ["In", 0.0, 0.75, 0.1811], ["In", 0.25, 0.5, 0.1811], ["In", 0.5, 0.25, 0.1811], ["In", 0.75, 0.0, 0.1811], ["In", 0.5, 0.75, 0.1811], ["In", 0.75, 0.5, 0.1811], ["P", 0.125, 0.125, 0.1358], ["P", 0.375, 0.375, 0.1358], ["P", 0.125, 0.625, 0.1358], ["P", 0.375, 0.875, 0.1358], ["P", 0.625, 0.125, 0.1358], ["P", 0.875, 0.375, 0.1358], ["P", 0.625, 0.625, 0.1358], ["P", 0.875, 0.875, 0.1358], ["In", 0.9946, 0.0046, 0.089], ["In", 0.2457, 0.2545, 0.0911], ["In", 0.9983, 0.5036, 0.0897], ["In", 0.2473, 0.7506, 0.0936], ["In", 0.5075, 0.9967, 0.0913], ["In", 0.7466, 0.2494, 0.0886], ["In", 0.5026, 0.4935, 0.0911], ["In", 0.7531, 0.7525, 0.09], ["P", 0.1207, 0.375, 0.0437], ["P", 0.3864, 0.136, 0.0497], ["P", 0.125, 0.8719, 0.0471], ["P", 0.3713, 0.6218, 0.0522], ["P", 0.6192, 0.3716, 0.0412], ["P", 0.8637, 0.1209, 0.0403], ["P", 0.6317, 0.8767, 0.0442], ["P", 0.8775, 0.6327, 0.0421], ["In", 0.9574, 0.2852, 0.0035], ["In", 0.2837, 0.9813, 0.0151], ["In", 0.0324, 0.7288, 0.9982], ["In", 0.2536, 0.5045, 0.0035], ["In", 0.5137, 0.2253, 0.9951], ["In", 0.739, 0.9956, 0.99], ["In", 0.4918, 0.7468, 0.0081], ["In", 0.7298, 0.5221, 0.0005], ["O", 0.6203, 0.107, 0.962], ["O", 0.5559, 0.3044, 0.6673], ["O", 0.1224, 0.2372, 0.7371], ["O", 0.1345, 0.8361, 0.7186], ["O", 0.5631, 0.5102, 0.7201], ["Al", 0.8684, 0.9335, 0.5219], ["O", 0.371, 0.2484, 0.544], ["O", 0.2384, 0.0674, 0.8866], ["O", 0.9099, 0.8241, 0.8688], ["O", 0.0542, 0.027, 0.7486], ["Al", 0.0682, 0.4926, 0.705], ["O", 0.5496, 0.744, 0.6919], ["O", 0.0119, 0.3431, 0.7996], ["Al", 0.8386, 0.3293, 0.636], ["Al", 0.7173, 0.1705, 0.7424], ["Al", 0.4283, 0.3768, 0.5227], ["Al", 0.5887, 0.0579, 0.8248], ["O", 0.2493, 0.9793, 0.5204], ["Al", 0.4311, 0.1496, 0.5799], ["Al", 0.9747, 0.8909, 0.8252], ["O", 0.7035, 0.3758, 0.8971], ["O", 0.5283, 0.3853, 0.5732], ["Al", 0.8401, 0.5223, 0.7117], ["Al", 0.4155, 0.8449, 0.9336], ["O", 0.2795, 0.7157, 0.7765], ["Al", 0.995, 0.105, 0.629], ["Al", 0.0138, 0.682, 0.651], ["O", 0.8368, 0.3893, 0.9763], ["Al", 0.0382, 0.936, 0.7024], ["Al", 0.2871, 0.6931, 0.6367], ["Al", 0.5755, 0.8277, 0.8725], ["O", 0.3563, 0.218, 0.6199], ["Al", 0.2373, 0.5379, 0.8596], ["O", 0.0016, 0.9894, 0.5082], ["O", 0.6642, 0.3089, 0.7466], ["O", 0.8227, 0.1613, 0.9018], ["Al", 0.7276, 0.8728, 0.7908], ["O", 0.3915, 0.8738, 0.4669], ["Al", 0.1727, 0.1014, 0.7658], ["O", 0.0158, 0.8347, 0.6515], ["O", 0.4428, 0.0446, 0.8171], ["O", 0.1351, 0.4232, 0.6627], ["Mg", 0.9196, 0.4277, 0.8379], ["O", 0.3322, 0.3506, 0.6984], ["Al", 0.4065, 0.6767, 0.5463], ["O", 0.6131, 0.1468, 0.8693], ["Al", 0.3533, 0.3796, 0.9167], ["Al", 0.7851, 0.004, 0.6724], ["O", 0.0559, 0.0027, 0.8349], ["O", 0.152, 0.6557, 0.8734], ["O", 0.1197, 0.4238, 0.508], ["O", 0.3626, 0.6375, 0.5959], ["Al", 0.6458, 0.2965, 0.5619], ["Al", 0.9845, 0.2873, 0.7513], ["O", 0.3732, 0.6992, 0.9521], ["O", 0.5154, 0.7078, 0.7765], ["O", 0.2315, 0.2939, 0.927], ["Al", 0.0569, 0.6541, 0.8321], ["Al", 0.276, 0.1516, 0.9309], ["Al", 0.2676, 0.2855, 0.7399], ["Mg", 0.649, 0.6071, 0.7793], ["O", 0.6933, 0.7216, 0.8776], ["Al", 0.1329, 0.1116, 0.8519], ["O", 0.7767, 0.5014, 0.7611], ["Al", 0.5234, 0.8145, 0.7389], ["O", 0.1511, 0.6414, 0.6407], ["O", 0.0079, 0.1271, 0.5747], ["Al", 0.2856, 0.9127, 0.5757], ["O", 0.3459, 0.5631, 0.8217], ["O", 0.7401, 0.8678, 0.656], ["O", 0.7583, 0.6406, 0.6894], ["O", 0.7719, 0.5746, 0.9369], ["Al", 0.3789, 0.0222, 0.7694], ["Al", 0.8247, 0.4363, 0.9249], ["O", 0.9012, 0.678, 0.6151], ["O", 0.4632, 0.3525, 0.8837], ["Al", 0.8176, 0.7071, 0.8498], ["O", 0.0675, 0.8208, 0.9413], ["O", 0.6529, 0.2216, 0.511], ["O", 0.3643, 0.6232, 0.4982], ["Al", 0.1578, 0.9513, 0.9259], ["O", 0.4415, 0.9291, 0.7378], ["Al", 0.0817, 0.2986, 0.5335], ["O", 0.9326, 0.2951, 0.5312], ["O", 0.1401, 0.9567, 0.583], ["Al", 0.3966, 0.9434, 0.5159], ["O", 0.4132, 0.8991, 0.9846], ["Al", 0.3999, 0.7001, 0.8103], ["O", 0.0485, 0.2114, 0.875], ["Al", 0.4701, 0.5184, 0.5979], ["O", 0.5807, 0.6155, 0.9762], ["O", 0.5594, 0.7897, 0.9263], ["Al", 0.4174, 0.3066, 0.6568], ["Al", 0.736, 0.2427, 0.8718], ["O", 0.7469, 0.5961, 0.5687], ["Al", 0.6474, 0.5482, 0.5291], ["O", 0.1695, 0.3999, 0.8633], ["O", 0.53, 0.6021, 0.5552], ["O", 0.1272, 0.5467, 0.8062], ["O", 0.1857, 0.1882, 0.8114], ["Mg", 0.3542, 0.9504, 0.8587], ["O", 0.9667, 0.2464, 0.6457], ["Al", 0.9093, 0.0378, 0.7562], ["O", 0.3352, 0.3964, 0.4766], ["O", 0.398, 0.0103, 0.5731], ["O", 0.322, 0.4572, 0.5507], ["O", 0.2743, 0.8634, 0.911], ["Mg", 0.869, 0.8559, 0.6175], ["Al", 0.2749, 0.4824, 0.6764], ["O", 0.9349, 0.5861, 0.5249], ["O", 0.8738, 0.1818, 0.7522], ["O", 0.776, 0.263, 0.5914], ["Al", 0.4385, 0.5697, 0.9396], ["O", 0.5465, 0.5616, 0.9019], ["O", 0.1652, 0.6192, 0.4784], ["Al", 0.5395, 0.098, 0.9154], ["Al", 0.6985, 0.7744, 0.6937], ["O", 0.0238, 0.2433, 0.9481], ["Al", 0.0545, 0.361, 0.6248], ["Al", 0.7084, 0.3916, 0.7897], ["Al", 0.1823, 0.8271, 0.7685], ["Al", 0.636, 0.0863, 0.5314], ["O", 0.5428, 0.4401, 0.4964], ["O", 0.8702, 0.0272, 0.6285], ["O", 0.649, 0.6293, 0.4814], ["Al", 0.9611, 0.1488, 0.9127], ["O", 0.7611, 0.7312, 0.8012], ["O", 0.4223, 0.1743, 0.9387], ["O", 0.9707, 0.5993, 0.6936], ["O", 0.8896, 0.9622, 0.7097], ["O", 0.3584, 0.4287, 0.6281], ["Al", 0.6285, 0.3881, 0.7008], ["O", 0.3138, 0.1429, 0.7464], ["O", 0.1451, 0.1833, 0.5087], ["Al", 0.576, 0.4407, 0.872], ["O", 0.6409, 0.9163, 0.8338], ["O", 0.0932, 0.0302, 0.661], ["Al", 0.1372, 0.9073, 0.6334], ["O", 0.7663, 0.4172, 0.6729], ["O", 0.0629, 0.785, 0.8034], ["O", 0.0151, 0.0097, 0.9166], ["O", 0.3605, 0.6107, 0.6759], ["O", 0.2007, 0.5305, 0.7239], ["O", 0.6704, 0.0851, 0.782], ["Al", 0.6467, 0.6578, 0.9251], ["O", 0.9281, 0.4305, 0.6101], ["O", 0.5362, 0.0055, 0.5044], ["Mg", 0.8763, 0.4458, 0.5517], ["O", 0.1445, 0.6136, 0.9737], ["Al", 0.2488, 0.5497, 0.7759], ["O", 0.7839, 0.3118, 0.8259], ["O", 0.8616, 0.8252, 0.5574], ["Al", 0.0848, 0.3323, 0.9051], ["Mg", 0.7364, 0.5875, 0.6302], ["O", 0.9192, 0.6008, 0.843], ["O", 0.7277, 0.4142, 0.529], ["O", 0.2623, 0.3865, 0.7796], ["Mg", 0.2096, 0.7018, 0.9267], ["O", 0.2701, 0.8416, 0.6266], ["O", 0.5795, 0.1546, 0.5756], ["O", 0.8279, 0.8857, 0.9544], ["O", 0.6182, 0.4752, 0.8207], ["O", 0.3147, 0.5248, 0.9062], ["O", 0.8627, 0.9414, 0.7936], ["O", 0.9524, 0.4124, 0.898], ["O", 0.5698, 0.5565, 0.6364], ["O", 0.3726, 0.8177, 0.5464], ["O", 0.9551, 0.4067, 0.7209], ["Al", 0.511, 0.6025, 0.683], ["Al", 0.1193, 0.0455, 0.5353], ["Al", 0.8714, 0.6757, 0.5613], ["O", 0.4374, 0.7937, 0.8501], ["O", 0.4827, 0.9662, 0.8995], ["Al", 0.2508, 0.5079, 0.5027], ["Al", 0.8722, 0.1777, 0.5575], ["O", 0.7871, 0.057, 0.5384], ["O", 0.244, 0.9625, 0.7849], ["O", 0.8335, 0.8839, 0.4729], ["O", 0.3971, 0.4377, 0.9672], ["Al", 0.1546, 0.3396, 0.8137], ["O", 0.7168, 0.1158, 0.6938], ["Al", 0.9373, 0.8801, 0.9201], ["O", 0.1461, 0.3215, 0.5845], ["O", 0.6738, 0.8515, 0.7406], ["O", 0.21, 0.0508, 0.963], ["Al", 0.2985, 0.3372, 0.5856]]}, "definitions": "The barrier for holes is the channel's valence edge less the insulator's, and that for electrons is the insulator's conduction edge less the channel's. By our own rule, the glass's valence edge passes over one filled level for every 20 anions, which in oxides usually puts it 0.2 to 0.7 eV under the highest, and with nitrogen can put it further. Its conduction edge passes over up to as many empty levels that are spread over fewer than ten atoms.", "run_times": ["r²SCAN and HSE06 on the channel's crystal in our DFT code (8 atoms): 28 s on 16 vCPUs (AMD EPYC).", "melt, quench and vibrations of the glass with PET-MAD, 6 runs (125 atoms): 3,907 to 4,171 s each on 4 vCPUs (AMD EPYC).", "r²SCAN relaxation of the glass in our DFT code, 6 runs (125 atoms): 93 to 195 s each on 16 vCPUs (AMD EPYC).", "levels of the glass in our DFT code, once with HSE06 and twice with dielectric-dependent PBE0, 6 runs (125 atoms): 194 to 330 s each on 16 vCPUs (AMD EPYC).", "melt and quench of the insulator on the channel with PET-MAD, 10 runs (274 atoms): 1,284 to 1,619 s each on 16 vCPUs (AMD EPYC).", "r²SCAN relaxation of the stack in our DFT code, 10 runs (274 atoms): 150 to 341 s each on 16 vCPUs (AMD EPYC, Intel Xeon)."]}